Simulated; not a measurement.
{"formula": "SrTiO3", "space_group": "Pm-3m", "property": "the optical frequencies, with the atoms that move in each", "method": {"name": "lattice dynamics at Γ, starting from the crystal as relaxed in revPBE+D3", "program": "our DFT code", "run_in": "revPBE+D3", "as_run": ["Our DFT code calculated the vibrations at Γ by perturbation theory in revPBE+D3, for the relaxed crystal."], "in_general": "The harmonic frequencies at the zone centre of the primitive cell are calculated in the ground state's own method and magnetic order, for a metal or an insulator. They leave out the longitudinal shift, anharmonicity and the rest of the zone, so they can't show that a crystal is stable. Against 15 or more crystals' measurements, r²SCAN's and HSE06's highest frequency was typically 2 or 3% off, more if soft. Our DFT code gives the force constants, or VASP the forces on displaced atoms, from which our own scripts take them. The scripts impose the crystal's symmetry and the acoustic sum rule, and find the modes."}, "notes": ["Our DFT code calculated the vibrations at Γ by perturbation theory in revPBE+D3, for the relaxed crystal."], "caution": "Some of these results are doubtful; see the notes after them.", "structure": {"cell": {"a": 3.911}, "sites": [["Sr", "1a", 0, 0, 0], ["Ti", "1b", 0.5, 0.5, 0.5], ["O", "3c", 0, 0.5, 0.5]], "relaxed_in": "revPBE+D3", "starting_structure": "a measured one from the Crystallography Open Database"}, "values": {"lowest_optical_vibration_at_Γ_in_cm⁻¹": -95, "highest_vibration_at_Γ_without_the_longitudinal_shift_in_cm⁻¹": 531}, "notes_on_the_results": {"notes": ["Optical vibrations at Γ in cm⁻¹, each with the element that has the largest share of its kinetic energy: 95i (×3, 66% O), 154 (×3, 48% Sr), 235 (×3, 100% O), 531 (×3, 100% O). In a polar crystal these are the transverse frequencies.", "An imaginary frequency means that in revPBE+D3 the crystal would distort along that vibration. Moving the atoms along the vibration at 95i cm⁻¹ would lower the space group to P4mm, R3m or Amm2, or further, depending on how its components are combined.", "With an imaginary vibration, no element's frequency in step with its copies is given, nor the root mean square of all."], "on_the_method": {"caveats": ["An imaginary frequency means that in revPBE+D3 the crystal would distort along that vibration."]}}, "run_times": {"this_calculation": ["Our DFT code, revPBE+D3 DFPT Γ-point phonons with their ground state (5 atoms, 256 k-points): 15 s on 4 vCPUs (Intel Xeon)."]}}